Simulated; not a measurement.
{"formula": "ZnS2O7", "space_group": "P-1", "property": "point defect", "of": {"defect": "Zn vacancy", "site": ["Zn", "1a", 0, 0, 0]}, "method": {"name": "r²SCAN supercell at one k-point, searched from several starting structures in PBEsol, corrected for its size, and set against HSE06's band edges", "program": "VASP 6.6.1, with our DFT code for the band edges and the permittivity, and pydefect 0.10.1 for the correction"}, "notes": ["Only the nearest neighbours are listed, so longer bonds may be left out.", "The remaining notes are on the crystal's structure and ground state.", "The gap in r²SCAN is typically 20 to 30% too narrow, by our tests."], "caution": "Some of these results are doubtful; see the notes after them.", "values": {"stable_charges": null, "transition_levels": null, "formation_energy_with_fermi_level_at_valence_band_top_eV": null, "formation_energy_with_fermi_level_in_mid_gap_eV": null}, "structure": {"cell": {"a": 4.872, "b": 7.019, "c": 8.162, "alpha": 93.37, "beta": 94.23, "gamma": 107.41}, "sites": [["Zn", "1a", 0, 0, 0], ["Zn", "1h", 0.5, 0.5, 0.5], ["S", "2i", 0.0259, 0.6528, 0.2732], ["S", "2i", 0.3626, 0.7445, 0.8147], ["O", "2i", 0.0977, 0.8241, 0.1778], ["O", "2i", 0.1425, 0.8444, 0.8191], ["O", "2i", 0.1228, 0.3228, 0.5833], ["O", "2i", 0.2654, 0.5736, 0.3048], ["O", "2i", 0.2092, 0.5135, 0.8567], ["O", "2i", 0.4131, 0.1934, 0.0498], ["O", "2i", 0.4609, 0.7342, 0.6521]], "relaxed_in": "r²SCAN", "starting_structure": "a guess, made by putting other elements into another crystal's structure, and relaxing or resizing it with learned potentials"}, "ground_state": {"method": "r²SCAN", "program": "our DFT code", "energy_above_hull_meV_per_atom": 0, "magnetic_order": "none"}, "notes_on_the_results": {"notes": ["Charges from +2 to −2 were calculated, in a supercell of 60 atoms whose images lie 9.7 Å apart. There, at one mean-value k-point, away from Γ, VASP relaxed 40 defect structures with PBEsol, and then, with r²SCAN, the best at each charge that the defect held. A relaxation stops, often at its first step in the second functional, once it is predicted to gain under 4 meV more in the first or 8 meV in the second, and that gain is counted. One that runs out of steps may have up to 50 meV left. The size correction (after Kumagai and Oba) uses a static permittivity of 4.9 to 6.5 by axis. Of two sites it is on the one that is lowest at a charge of −2, by 0.34 eV in PBEsol. Its other charges were started only there, and on another site its levels may differ.", "The band edges are HSE06's, by our DFT code, 7.0 eV apart. Aligned by the mean electrostatic potential, HSE06's valence-band top lies 0.90 eV below r²SCAN's, and its conduction-band bottom 0.51 eV above r²SCAN's, whose gap is 5.59 eV with the supercell's settings. Unless it is said below, a deep level stays put while those edges move, so its depth changes by that edge's shift.", "The defect's levels aren't settled, since at a charge of +2 the whole cell rearranged. Started from the same rearrangement, the perfect supercell gains nothing that matters in PBEsol, so the rearrangement is the defect's own, and reaches too far for this cell.", "The study goes on without counting those runs of the defect, so none of the numbers below is settled. As the Fermi level rises through the gap, the defect's charge goes from 0 to −1, then −2. (0/−1) isn't settled: it comes out 0.12 eV above the valence-band top and 6.88 eV below the conduction-band bottom, but would move towards the trapped hole's level by as much as that one is too deep. The crossing (0/−2) doesn't depend on that, and lies 1.39 eV above the valence-band top. (−1/−2) lies 2.67 eV above the valence-band top and 4.33 eV below the conduction-band bottom: its hole traps itself on a single O (one with 1 S neighbour). That comes from the closed shell's own orbital, counted from the band edge, which avoids the self-interaction that spreads such a carrier. This level moves with that edge, so HSE06's shift is no part of its depth.", "At a charge of −2, its 6 nearest O (at first 2.07 Å away) move about 0.05 Å outwards. At a charge of 0, one O atom nearby moves 1.1 Å, and then has 1 O at 1.47 Å and 1 S at 1.62 Å, while 5 other O atoms move 0.6 to 0.8 Å. At a charge of −1 the defect has the trapped hole. 68% of its orbital is on one O, with 28% in all on two more O nearby. The first O's bond to S, of 1.41 Å, lengthens by 0.09 Å.", "Formation energy, not settled: −0.21 eV with the Fermi level in mid-gap (4.00 eV at the valence-band top and −7.21 eV at the conduction-band bottom), under the conditions of growth that favour the defect most, with a chemical potential, counted from the element at 0 K, of −4.35 eV for Zn, in equilibrium with O₂ gas at 1000 K and 1 bar and solid SO₃ from the Materials Project. Under the conditions that favour it least, it costs 1.59 eV more. Where the energy is below zero, the defect would form until it had moved the Fermi level.", "At a charge of −1 the defect can capture an electron from the conduction-band bottom, which frees 4.33 eV. Its luminescence isn't settled, since its levels aren't, so these numbers are only for information. The atoms then move, by 2.7 amu^½ Å in mass-weighted distance, and give 1.70 eV to phonons, so the emission peaks at 2.63 eV. Of that relaxation, 0.55 eV is the correction for the cell's size, mostly for the ions' polarisation beyond it. The motion and its forces are only those within the cell. By the forces that set off that motion, the phonons' mean energy is 97 meV, and so the Huang–Rhys factor is 18. That makes the band 0.95 eV wide at half its height in the cold, and 0.98 eV at 300 K. The two states' parabolas cross 1.0 eV up, which is the classical barrier to capture without light. Any error in HSE06's gap passes into these energies.", "At a charge of +2 and 0 at least one starting structure didn't settle, or rearranged the whole cell, and is left out. At a charge of 0 or above, the vacancy's holes can bond the anions around it in many ways. So further starting structures brought those anions together, or moved one towards the empty site. The most promising new structures, if any, were also relaxed in r²SCAN, and count where it finds them clearly lower. A still lower one isn't ruled out. At a charge of +2, r²SCAN's own state would be stable. It is left out, since this method can't put a further hole's energy on the same footing as the trapped first one's, so the defect may well turn positive.", "These further numbers aren't settled. A state at a charge of +2 isn't counted, since the whole cell rearranged. If it is counted, then by r²SCAN's own states, at +2, +1, 0, −1 and −2, without the trapped one, (+2/0) lies 1.01 eV above the valence-band top."], "on_the_method": {"known_error": "This sort of defect wasn't checked systematically, but donors' levels deeper than 0.1 eV were 0.4 eV from measured ones on average, and anion vacancies' 0.6 eV; formation energies were 0.5 eV off for Schottky and Frenkel pairs, nearly all in halides, and a like calculation of neutral oxygen vacancies was 0.8 eV off."}}, "run_times": {"this_property": ["Our DFT code, r²SCAN single point (20 atoms, 40 k-points): 13 s on 4 vCPUs (AMD EPYC).", "Our DFT code, HSE06 single point with band energies (20 atoms, 24 k-points, bands at 2 k-points): 80 s on 16 vCPUs (AMD EPYC).", "Our DFT code, r²SCAN single point with band energies (20 atoms, 72 k-points, bands at 4 k-points): 9 s on 16 vCPUs (AMD EPYC).", "Our DFT code, r²SCAN DFPT Γ-point phonons, permittivity and Born charges with their ground state (20 atoms, 40 k-points, further k-points of its own for the field's response): 54 s on 16 vCPUs (AMD EPYC).", "pydefect, finite-size charge corrections, 44 runs: 2 to 4 s each on 4 vCPUs, summing to 2.1 min.", "Its runs, timed or not, include those on the perfect crystal, and any on an element, but not those behind its hull of competing phases."]}}